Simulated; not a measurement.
{"material": "amorphous MgSiO₃ on GaN", "family": "amorphous insulators on GaN and silicon carbide", "design": {"channel": "GaN", "host": "Si", "guest": "Mg", "share": 0.5, "nitrogen": 0}, "what": "one cell of amorphous MgSiO₃", "formula": "Mg24O72Si24", "method": "Quenched from the melt with the learned potential PET-MAD, which also gave the vibrations, and relaxed with its cell in r²SCAN (our DFT code). The gap with vibrations is from one snapshot, so its difference from the gap at rest is noisy. A gap is at Γ. It passes over one filled level for every 20 anions, and up to as many empty ones that are spread over fewer than ten atoms. The optical permittivity is from r²SCAN in VASP.", "check_against_measurements": {"summary": "Barriers for holes were compared with 18 photoemission values from three groups, mostly of simple oxides on GaN. A change of insulator within one group's values was 0.63 eV off, against 1.03 eV for predicting no change, but among the metal oxides alone it was hardly better than predicting no change. Barriers for electrons failed the same check (1.6 eV off, no better than no change), and oxynitrides, the interface's own dipole and the other properties are unchecked.", "properties": {"barrier for holes": {"bar": "missed, with an error in a change of 0.63 eV, where 0.5 was allowed and predicting no change gives 1.03", "least_change_taken_as_resolved": "0.65 eV"}}, "failed": {"barrier for electrons": "an error in a change of 1.63 eV, against a bar of 0.50 and 1.60 for predicting no change"}}, "known_limit": "Against 12 measured cases on GaN and SiC, ten of this method's conduction edges were within about 0.8 eV, as often high as low. MgO's was about 3 eV too low, and that of an oxide of Al and Ti 1.5 eV too high. So a change in the barrier for electrons between insulators was no better than predicting none.", "caveats": ["By our own rule, a cell is partly crystallised if its cations' strongest Bragg peak is over half a perfect crystal's. Glassy ones have 0.15 to 0.4 of it, and some lie between.", "The hybrid's gaps of these glasses can miss those of real films by about 2 eV either way. Silica's is 9.9 eV against a measured 8.9 (Afanas'ev and Stesmans, 2000), and MgO's barriers on GaN are 2.3 eV for holes and 0.1 for electrons, against a measured 1.2 and 2.8 (Supardan and colleagues, 2019)."], "quench_ps": 14.1, "partly_crystallised": false, "density_g_cm3": 2.587, "optical_permittivity_zz": 2.39, "gap_ev": {"r2scan": 4.572, "hse06": 5.672, "dielectric_dependent_pbe0": 8.116, "dielectric_dependent_pbe0_with_vibrations": 8.041}, "cations": {"Mg": {"anions_around": 4.667, "median_bond_angstrom": 2.024}, "Si": {"anions_around": 4.0, "median_bond_angstrom": 1.63}}, "largest_force_left_ev_angstrom": 0.07, "structure_from_learned_potential": {"lattice_angstrom": [[11.569, 0.0, 0.0], [0.0, 11.569, 0.0], [0.0, 0.0, 11.569]], "sites_fractional": [["O", 0.6384, 0.8983, 0.5899], ["O", 0.6516, 0.0039, 0.3934], ["O", 0.0589, 0.3245, 0.7805], ["O", 0.5036, 0.0811, 0.5634], ["O", 0.6663, 0.3683, 0.0543], ["Mg", 0.0955, 0.7043, 0.1802], ["Mg", 0.9303, 0.3971, 0.2389], ["O", 0.4927, 0.3198, 0.2133], ["O", 0.3249, 0.2224, 0.5745], ["Si", 0.787, 0.3234, 0.0036], ["O", 0.1125, 0.7796, 0.8165], ["O", 0.8954, 0.9755, 0.0353], ["Mg", 0.5093, 0.4747, 0.5371], ["O", 0.9841, 0.6823, 0.4386], ["Mg", 0.8787, 0.4496, 0.7417], ["O", 0.7579, 0.1889, 0.9569], ["Mg", 0.2591, 0.1714, 0.7204], ["O", 0.3155, 0.9109, 0.6558], ["O", 0.5873, 0.5117, 0.3903], ["Mg", 0.6922, 0.7411, 0.5123], ["Mg", 0.5141, 0.6709, 0.3007], ["Si", 0.3748, 0.9285, 0.7796], ["Mg", 0.0096, 0.3554, 0.9733], ["Si", 0.6281, 0.1429, 0.9234], ["Mg", 0.8279, 0.0113, 0.885], ["O", 0.4912, 0.2666, 0.4282], ["O", 0.9985, 0.8324, 0.1878], ["O", 0.1714, 0.3407, 0.1663], ["Mg", 0.4263, 0.6848, 0.8355], ["O", 0.8835, 0.2662, 0.6631], ["Si", 0.9902, 0.2049, 0.7329], ["O", 0.3345, 0.6794, 0.6901], ["O", 0.3127, 0.8475, 0.8831], ["Si", 0.1734, 0.4048, 0.8093], ["O", 0.7396, 0.3621, 0.4883], ["Mg", 0.0735, 0.6192, 0.8519], ["Si", 0.8322, 0.728, 0.7626], ["O", 0.0938, 0.1382, 0.6605], ["O", 0.0632, 0.5324, 0.2066], ["O", 0.5662, 0.1129, 0.0493], ["Mg", 0.0235, 0.0782, 0.9892], ["Mg", 0.0639, 0.025, 0.537], ["Si", 0.1729, 0.8431, 0.9261], ["Si", 0.1898, 0.47, 0.223], ["O", 0.4257, 0.4358, 0.9907], ["Si", 0.2659, 0.5764, 0.6235], ["O", 0.4056, 0.6619, 0.9947], ["O", 0.3356, 0.2138, 0.0412], ["O", 0.954, 0.5152, 0.6056], ["O", 0.179, 0.7607, 0.0376], ["Si", 0.9141, 0.937, 0.1696], ["O", 0.8538, 0.3865, 0.8962], ["Si", 0.7237, 0.4733, 0.4065], ["Mg", 0.6535, 0.8867, 0.762], ["Si", 0.5079, 0.0197, 0.1379], ["O", 0.3997, 0.9614, 0.074], ["O", 0.9512, 0.1194, 0.8358], ["O", 0.6413, 0.7776, 0.3542], ["O", 0.5477, 0.2446, 0.8754], ["O", 0.1509, 0.9775, 0.9493], ["Si", 0.4511, 0.2234, 0.2996], ["Mg", 0.1928, 0.8009, 0.668], ["O", 0.1121, 0.2184, 0.9939], ["Si", 0.4096, 0.5459, 0.0739], ["O", 0.5909, 0.9187, 0.1834], ["O", 0.6924, 0.6921, 0.7815], ["O", 0.5251, 0.3175, 0.6368], ["O", 0.2874, 0.3283, 0.7977], ["O", 0.3815, 0.7691, 0.2319], ["O", 0.7106, 0.472, 0.7005], ["Si", 0.4637, 0.2158, 0.5594], ["O", 0.0994, 0.861, 0.5357], ["O", 0.5124, 0.5658, 0.168], ["O", 0.7842, 0.5913, 0.4617], ["Si", 0.1065, 0.7433, 0.4608], ["Mg", 0.3525, 0.7977, 0.0719], ["O", 0.1756, 0.6583, 0.551], ["O", 0.9238, 0.0741, 0.4567], ["Mg", 0.4931, 0.2908, 0.0448], ["O", 0.5755, 0.6397, 0.5984], ["O", 0.2849, 0.541, 0.1464], ["O", 0.1244, 0.4727, 0.9225], ["O", 0.9499, 0.2632, 0.347], ["O", 0.1802, 0.519, 0.7221], ["Mg", 0.2786, 0.3431, 0.459], ["Mg", 0.6189, 0.4399, 0.1988], ["O", 0.9122, 0.6299, 0.8169], ["Si", 0.2352, 0.086, 0.3019], ["Mg", 0.4565, 0.381, 0.8264], ["Mg", 0.4489, 0.7934, 0.6014], ["Mg", 0.698, 0.3013, 0.6466], ["O", 0.289, 0.9608, 0.3315], ["O", 0.658, 0.0285, 0.8508], ["O", 0.7999, 0.9125, 0.2473], ["Si", 0.9831, 0.1284, 0.3422], ["Mg", 0.8443, 0.2236, 0.4943], ["O", 0.2244, 0.4519, 0.3538], ["O", 0.1221, 0.102, 0.3845], ["Si", 0.672, 0.902, 0.2974], ["O", 0.392, 0.7775, 0.4478], ["O", 0.5115, 0.542, 0.7885], ["O", 0.8956, 0.3206, 0.0947], ["O", 0.1963, 0.1063, 0.1692], ["O", 0.8244, 0.8615, 0.7982], ["Mg", 0.3041, 0.0587, 0.9776], ["Si", 0.6261, 0.5804, 0.7202], ["O", 0.8454, 0.7235, 0.6171], ["O", 0.4792, 0.0956, 0.2527], ["O", 0.7141, 0.135, 0.5745], ["Si", 0.6346, 0.0296, 0.5312], ["O", 0.9652, 0.0625, 0.2216], ["O", 0.3589, 0.0617, 0.8163], ["Si", 0.9026, 0.6172, 0.535], ["Si", 0.2088, 0.2302, 0.0931], ["Si", 0.3162, 0.8208, 0.3413], ["O", 0.1825, 0.7581, 0.3422], ["O", 0.3111, 0.2038, 0.332], ["O", 0.4909, 0.8462, 0.7721], ["O", 0.3409, 0.4812, 0.5583], ["O", 0.7736, 0.453, 0.2784]]}, "structure_after_r2scan": {"lattice_angstrom": [[11.806, -0.082, 0.1], [-0.082, 11.006, 0.113], [0.1, 0.113, 11.905]], "sites_fractional": [["O", 0.6362, 0.8878, 0.5808], ["O", 0.6603, 0.0081, 0.3875], ["O", 0.0533, 0.3222, 0.7816], ["O", 0.5018, 0.0713, 0.5452], ["O", 0.6709, 0.3723, 0.0575], ["Mg", 0.0993, 0.7149, 0.1821], ["Mg", 0.9309, 0.4077, 0.2379], ["O", 0.4934, 0.3246, 0.2121], ["O", 0.3191, 0.2116, 0.5683], ["Si", 0.7897, 0.3262, 0.0087], ["O", 0.1258, 0.776, 0.8195], ["O", 0.9063, 0.9742, 0.0398], ["Mg", 0.5086, 0.4653, 0.5266], ["O", 0.9879, 0.6782, 0.443], ["Mg", 0.8697, 0.4411, 0.7436], ["O", 0.7588, 0.1838, 0.9673], ["Mg", 0.2564, 0.1434, 0.711], ["O", 0.2887, 0.9527, 0.6775], ["O", 0.5901, 0.5153, 0.3853], ["Mg", 0.6948, 0.7352, 0.5074], ["Mg", 0.5204, 0.6661, 0.2947], ["Si", 0.378, 0.9393, 0.7775], ["Mg", 0.008, 0.3588, 0.9758], ["Si", 0.6301, 0.1426, 0.9311], ["Mg", 0.8254, 0.0076, 0.8972], ["O", 0.4785, 0.2743, 0.4249], ["O", 0.0074, 0.8467, 0.2032], ["O", 0.1731, 0.3401, 0.1696], ["Mg", 0.4197, 0.6881, 0.8368], ["O", 0.8794, 0.2595, 0.6684], ["Si", 0.9869, 0.1994, 0.7332], ["O", 0.3356, 0.6844, 0.6862], ["O", 0.3243, 0.8456, 0.8788], ["Si", 0.1719, 0.3952, 0.8087], ["O", 0.7298, 0.3584, 0.4886], ["Mg", 0.066, 0.6137, 0.8324], ["Si", 0.8268, 0.7291, 0.7534], ["O", 0.0864, 0.1344, 0.6585], ["O", 0.0704, 0.5383, 0.2064], ["O", 0.5634, 0.116, 0.0542], ["Mg", 0.0343, 0.0699, 0.9751], ["Mg", 0.0591, 0.0284, 0.5331], ["Si", 0.1884, 0.8419, 0.9233], ["Si", 0.1944, 0.4738, 0.223], ["O", 0.4262, 0.4361, 0.9898], ["Si", 0.2696, 0.575, 0.6224], ["O", 0.4136, 0.6711, 0.9968], ["O", 0.3338, 0.2163, 0.0466], ["O", 0.9476, 0.507, 0.6076], ["O", 0.1875, 0.7706, 0.0428], ["Si", 0.9168, 0.9451, 0.1743], ["O", 0.8566, 0.3879, 0.9007], ["Si", 0.7222, 0.4726, 0.4033], ["Mg", 0.6525, 0.8936, 0.7535], ["Si", 0.5062, 0.0185, 0.1447], ["O", 0.4004, 0.9596, 0.0827], ["O", 0.9512, 0.111, 0.8375], ["O", 0.6411, 0.7735, 0.3552], ["O", 0.5574, 0.251, 0.8803], ["O", 0.1693, 0.9854, 0.9352], ["Si", 0.4449, 0.2271, 0.2989], ["Mg", 0.1978, 0.8093, 0.665], ["O", 0.1113, 0.2216, 0.9984], ["Si", 0.4151, 0.5477, 0.0731], ["O", 0.5923, 0.9165, 0.1862], ["O", 0.6884, 0.6918, 0.7705], ["O", 0.5184, 0.3073, 0.6294], ["O", 0.2812, 0.3123, 0.7983], ["O", 0.3858, 0.7666, 0.2501], ["O", 0.7043, 0.4607, 0.7061], ["Si", 0.4545, 0.2088, 0.5512], ["O", 0.1031, 0.8619, 0.5354], ["O", 0.5175, 0.5678, 0.1617], ["O", 0.7878, 0.5902, 0.4602], ["Si", 0.1097, 0.7389, 0.4642], ["Mg", 0.3506, 0.7914, 0.0918], ["O", 0.1757, 0.6531, 0.5541], ["O", 0.9211, 0.0747, 0.4576], ["Mg", 0.4982, 0.2934, 0.0487], ["O", 0.5763, 0.628, 0.5949], ["O", 0.2925, 0.5452, 0.146], ["O", 0.1265, 0.473, 0.9156], ["O", 0.9477, 0.2788, 0.3553], ["O", 0.1844, 0.5114, 0.7181], ["Mg", 0.2746, 0.344, 0.4572], ["Mg", 0.6254, 0.4417, 0.1979], ["O", 0.907, 0.6293, 0.8068], ["Si", 0.2262, 0.0891, 0.3001], ["Mg", 0.4457, 0.3721, 0.8316], ["Mg", 0.4671, 0.7804, 0.5968], ["Mg", 0.6855, 0.2918, 0.6461], ["O", 0.284, 0.9642, 0.3353], ["O", 0.6571, 0.0217, 0.8632], ["O", 0.7987, 0.9065, 0.2389], ["Si", 0.9778, 0.1378, 0.3457], ["Mg", 0.8438, 0.2261, 0.5026], ["O", 0.2276, 0.4584, 0.3507], ["O", 0.1148, 0.1098, 0.3804], ["Si", 0.6749, 0.9017, 0.294], ["O", 0.3787, 0.7909, 0.4663], ["O", 0.5052, 0.5411, 0.7881], ["O", 0.8945, 0.3301, 0.0974], ["O", 0.19, 0.1005, 0.1707], ["O", 0.8207, 0.8674, 0.7909], ["Mg", 0.3221, 0.0615, 0.9742], ["Si", 0.62, 0.5727, 0.7188], ["O", 0.8429, 0.725, 0.6122], ["O", 0.478, 0.0934, 0.2579], ["O", 0.7105, 0.1268, 0.5768], ["Si", 0.6332, 0.0246, 0.5214], ["O", 0.952, 0.0785, 0.2273], ["O", 0.386, 0.0744, 0.8231], ["Si", 0.9013, 0.614, 0.5356], ["Si", 0.2066, 0.2285, 0.0932], ["Si", 0.3155, 0.8206, 0.3531], ["O", 0.1852, 0.7531, 0.3482], ["O", 0.307, 0.2087, 0.3261], ["O", 0.4875, 0.8545, 0.7504], ["O", 0.3436, 0.4811, 0.5535], ["O", 0.7732, 0.4547, 0.2791]]}, "run_times": ["r²SCAN and HSE06 on the channel's crystal in our DFT code (4 atoms): 11 s on 16 vCPUs (Intel Xeon).", "melt, quench and vibrations of the glass with PET-MAD, 6 runs (120 atoms): 3,242 to 4,259 s each on 4 vCPUs (AMD EPYC).", "r²SCAN relaxation of the glass in our DFT code, 6 runs (120 atoms): 161 to 710 s each on 16 vCPUs (Intel Xeon).", "levels of the glass in our DFT code, once with HSE06 and twice with dielectric-dependent PBE0, 6 runs (120 atoms): 285 to 844 s each on 16 vCPUs (AMD EPYC, Intel Xeon).", "melt and quench of the insulator on the channel with PET-MAD, 10 runs (307 atoms): 911 to 2,134 s each on 16 vCPUs (AMD EPYC, Intel Xeon).", "r²SCAN relaxation of the stack in our DFT code, 10 runs (397 atoms): 292 to 1,177 s each on 16 vCPUs (AMD EPYC, Intel Xeon)."]}